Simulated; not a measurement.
{"property": "binding energies and charge levels of a defect pair", "host": "zinc-blende BAs", "formula": "BAs", "space_group": "F-43m", "defect": "As on a site of B next to C on a site of As", "symbol": "As_B–C_As", "method": "The defects' values and the gaps are calculated by DFT, and not measured. The main ones are the hybrid HSE06's, with r²SCAN's beside them where those were obtained. The program is the DFT code, a plane-wave PAW code, at 420 eV, with one mean-value k-point in each supercell. In every functional the cell is held at r²SCAN's lattice, and the host's sites and the distances between them are r²SCAN's. At each charge r²SCAN relaxed many starts in the small cell (sites, bonds made or broken, spins and random moves), and the best of those in the main cell. HSE06 then relaxed the best few at the charges that might be stable, with further starts where a carrier might settle on one atom. In the main cell the lowest states' energies add r²SCAN's change from that k-point to a 2×2×2 mesh. Charged cells have Kumagai and Oba's correction (Phys. Rev. B 89, 195205), by our own code, with the static permittivity. Band edges are the perfect crystal's in the same functional, a hybrid's from a coarse mesh plus r²SCAN's change to a fine one, and they aren't shifted to the measured gap. As a check of the size, r²SCAN's lowest structures were relaxed again in the large cell. There is no spin–orbit coupling, dispersion term or vibrational energy. Each run's spin is collinear and fixed. Open shells with no net spin were tried only on dangling bonds in a covalent crystal, or where some moments had turned over by themselves. Holes on separate anions were mostly tried only with parallel spins, so their net spin is undecided.", "known_error": "Against 60 measured levels of pairs, most of them in Si and none a deep one in an oxide, this method's HSE06 missed by 0.09 eV on average and by at most 0.42, so close levels or spins may be in the wrong order, and 14 of the 60 came out metastable or at or beyond a band's edge. Against 18 measured binding energies HSE06 missed by 0.21 eV on average and by at most 0.74, nearly always binding too strongly. Other functionals' values weren't checked against measurements. Levels in wide-gap oxides and nitrides are probably less sure, since they move with the share of exact exchange. The large cell moved about 95% of r²SCAN's levels and bindings by 0.09 eV or less, though it tends to move a layered host's further. Searching 61 defects again, with three times the random moves, found a lower state in HSE06 for 5 of them, by 0.2 to 0.5 eV, and at 7 of 183 stable charges.", "definitions": "The two parts are nearest neighbours of their kinds of site, and an interstitial lies beside its partner or on an atom beside it. A binding energy is the separate parts' energy less the pair's, so it's positive where they attract. At a fixed charge the parts share it in the cheapest way that their counted states allow, which may leave a hole (h⁺) or an electron (e⁻) to the crystal. At a given Fermi level each has its own stable charge, and electrons come and go at that level. A neutral defect is the lowest of its neutral state and its charged ones with their carriers given to the crystal, at the band's edge or self-trapped. Each charge has the lowest sites, shape and spin that were found for it, so a level may join states on unlike sites. Levels are thermodynamic. Stable charges, structures and unlabelled values are HSE06's. A level at or just beyond an edge is of a localised state, and may lie inside the real gap, above all where HSE06's is too narrow. Another functional's values are for the same charges, from its own valence band, and may lie outside its own gap. They're left out where no such state was obtained in it, or its lowest isn't counted. A state isn't counted if a carrier has over 30% of its weight spread on the far half of the atoms, so shallow, hydrogen-like levels are missing, and such a donor or acceptor shows as charged across the gap. Nor is one in which the host breaks down at an extreme charge, by joining its anions with more holes than the parts bring or by further atoms leaving their sites, though most that have a milder charge's shape do count, as do most pairs with v_O at +2. Such states weren't searched in full. A state's energy is its cell's less the perfect cell's, with its electrons exchanged at the valence band's top and no reservoir for its atoms. Its nearest atoms are in Å from its middle. An atom's moment is the spin in its share of the cell, which can be a neighbour's dangling bond's. A small v is a vacancy.", "notes_with_values_in_HSE06_unless_they_name_another_method": ["Some of these results are doubtful; see the notes after them."], "band_gap_eV": {"HSE06": 1.83, "r2SCAN": 1.38}, "binding_energies": {"at_fixed_charge": [{"reaction": "As_B(+2) + C_As(-1) → As_B–C_As(+1)", "binding_eV": {"HSE06": 1.91, "r2SCAN": 1.87, "r2SCAN_in_the_large_cell": 1.84}}, {"reaction": "As_B(+1) + C_As(-1) → As_B–C_As(0)", "binding_eV": {"HSE06": 1.58, "r2SCAN": 1.57, "r2SCAN_in_the_large_cell": 1.54}}, {"reaction": "As_B(0) + C_As(-1) → As_B–C_As(-1)", "binding_eV": {"HSE06": 1.27, "r2SCAN": 1.26, "r2SCAN_in_the_large_cell": 1.25}}], "by_fermi_level_in_HSE06": [{"fermi_level": "the valence band's top", "reaction": "As_B(+2) + C_As(-1) → As_B–C_As(+1)", "binding_eV": {"HSE06": 1.91}}, {"fermi_level": "mid-gap", "reaction": "As_B(+1) + C_As(-1) → As_B–C_As(+1) + e⁻", "binding_eV": {"HSE06": 1.83}}, {"fermi_level": "the conduction band's bottom", "reaction": "As_B(0) + C_As(-1) → As_B–C_As(-1)", "binding_eV": {"HSE06": 1.27}}], "between_neutral_defects_in_HSE06": {"binding_eV": {"HSE06": 2.88}, "with_their_carriers_in_the_crystal": ["C_As(-1)"]}, "further_apart_in_r2SCAN": {"charge": 1, "about": "Some pairings beyond nearest neighbours, on the nearest pair's kinds of site, each relaxed once at its spin, with no search. A negative energy means that it's bound more strongly.", "pairings": [{"sites_apart_Å": 3.97, "energy_above_the_nearest_pair_eV": {"r2SCAN": 1.1}}]}}, "stable_charges_in_HSE06": [1, 0, -1], "charge_transition_levels": [{"transition": "(+1/0)", "above_valence_band_eV": {"HSE06": 1.16, "r2SCAN": 0.77, "r2SCAN_in_the_large_cell": 0.76}, "below_conduction_band_in_HSE06_eV": 0.67}, {"transition": "(0/-1)", "above_valence_band_eV": {"HSE06": 1.61, "r2SCAN": 1.24, "r2SCAN_in_the_large_cell": 1.2}, "below_conduction_band_in_HSE06_eV": 0.22}], "parts_alone": {"As_B": {"stable_charges_in_HSE06": [2, 1, 0], "charge_transition_levels": [{"transition": "(+2/+1)", "above_valence_band_eV": {"HSE06": 0.83, "r2SCAN": 0.47, "r2SCAN_in_the_large_cell": 0.46}, "below_conduction_band_in_HSE06_eV": 1.0}, {"transition": "(+1/0)", "above_valence_band_eV": {"HSE06": 1.3, "r2SCAN": 0.94, "r2SCAN_in_the_large_cell": 0.91}, "below_conduction_band_in_HSE06_eV": 0.53}]}, "C_As": {"stable_charges_in_HSE06": [-1], "charge_transition_levels": []}}, "states": [{"method": "HSE06, with r²SCAN's change to the finer mesh in its energy", "charge": 1, "stable_for_fermi_levels_eV": [0.0, 1.16], "net_spin_μB": 0, "structure": "One As lies 0.33 Å from a 4-fold site of B, with 1 C at 2.01 Å, 3 As at 2.40 Å and 3 B at 2.93 Å. One C lies on a 4-fold site of As, with 3 B at 1.72 Å and 1 As at 2.01 Å. Those two atoms are 2.01 Å apart.", "energy_eV": {"HSE06": -92.174}, "of_which_Kumagai_Oba_correction_eV": 0.142, "nearest_atoms": ["As 0.58 0.58 -0.58", "C -0.58 -0.58 0.58", "B -1.49 -1.49 -0.56", "B -1.49 0.56 1.49", "B 0.56 -1.49 1.49", "As -0.56 2.07 -2.07", "As 2.07 2.07 0.56", "As 2.07 -0.56 -2.07"]}, {"method": "HSE06, with r²SCAN's change to the finer mesh in its energy", "charge": 0, "stable_for_fermi_levels_eV": [1.16, 1.61], "net_spin_μB": 1, "structure": "One C lies 0.42 Å from a 4-fold site of As, with 3 B at 1.67 to 1.69 Å and 1 As at 2.11 Å. One As lies 0.38 Å from a 4-fold site of B, with 1 C at 2.11 Å, 3 As at 2.42 to 2.43 Å and 3 B at 2.90 to 2.93 Å. Those two atoms are 2.11 Å apart. Its largest moments, in μB, are 0.24 on C, 0.12 on As and 0.12 on As.", "energy_eV": {"HSE06": -91.019}, "of_which_Kumagai_Oba_correction_eV": 0, "nearest_atoms": ["C 0.60 -0.63 -0.60", "As -0.60 0.63 0.60", "B 1.45 -1.47 0.57", "B -0.57 -1.47 -1.45", "B 1.45 0.56 -1.45", "As -2.12 -0.48 2.12", "As 0.48 2.15 2.16", "As -2.16 2.15 -0.48"]}, {"method": "HSE06, with r²SCAN's change to the finer mesh in its energy", "charge": -1, "stable_for_fermi_levels_eV": [1.61, 1.83], "net_spin_μB": 0, "structure": "One C lies 0.50 Å from a 4-fold site of As, with 3 B at 1.64 to 1.69 Å and 1 As at 2.13 Å. One As lies 0.46 Å from a 4-fold site of B, with 1 C at 2.13 Å, 3 As at 2.45 to 2.48 Å and 3 B at 2.80 to 2.92 Å. Those two atoms are 2.13 Å apart.", "energy_eV": {"HSE06": -89.408}, "of_which_Kumagai_Oba_correction_eV": 0.131, "nearest_atoms": ["C 0.58 -0.68 -0.58", "As -0.58 0.68 0.58", "B 1.40 -1.46 0.60", "B -0.60 -1.46 -1.40", "B 1.40 0.54 -1.40", "As -2.13 -0.41 2.13", "As 0.42 2.20 2.26", "As -2.26 2.20 -0.42"]}, {"method": "HSE06", "charge": -2, "stable_for_fermi_levels_eV": null, "net_spin_μB": 1, "structure": "One C lies 0.55 Å from a 4-fold site of As, with 3 B at 1.63 to 1.68 Å and 1 As at 2.07 Å. One As lies 0.55 Å from a 4-fold site of B, with 1 C at 2.07 Å, 3 As at 2.45 to 2.52 Å and 3 B at 2.76 to 2.85 Å. Those two atoms are 2.07 Å apart. Its largest moments, in μB, are 0.14 on As.", "energy_eV": {"HSE06": -87.201}, "of_which_Kumagai_Oba_correction_eV": 0.514}], "search": {"charges_tried": [-3, -2, -1, 0, 1, 2, 3], "r2SCAN_relaxations_in_the_small_cell": 349, "r2SCAN_relaxations_in_the_main_cell": 16, "HSE06_relaxations": 5}, "host_crystal": {"lattice": "relaxed in r²SCAN", "primitive_cell_Å": ["2.3919 -2.3919 0.0000", "-2.3919 0.0000 -2.3919", "2.3919 2.3919 0.0000"], "atoms_Å": ["B 0.0000 0.0000 0.0000", "As 1.1960 -1.1960 -1.1960"], "static_permittivity_in_r2SCAN_xx_yy_zz": [9.4, 9.4, 9.4], "supercells": {"small": {"atoms": 64, "nearest_image_Å": 9.6}, "main": {"atoms": 216, "nearest_image_Å": 14.4, "matrix": [[-3, 0, 3], [-3, 0, -3], [-3, -6, -3]], "k_point": [0.23, -0.23, -0.25]}, "large": {"atoms": 512, "nearest_image_Å": 19.1}}}, "notes_on_the_results": {"notes_with_values_in_HSE06_unless_they_name_another_method": ["As_B–C_As(+1) is metastable: in r²SCAN the same atoms are 0.77 eV lower as another defect, which isn't counted and wasn't itself searched. There: One C lies on a 4-fold site of B, with 4 As at 2.05 Å.", "As_B–C_As(0) is metastable: in r²SCAN the same atoms are 0.33 eV lower as another defect, which isn't counted and wasn't itself searched. There: One C lies on a 4-fold site of B, with 4 As at 2.06 to 2.08 Å. Its largest moments, in μB, are 0.11 on C.", "In r²SCAN, at some Fermi levels, the atoms of As_B–C_As are lower as another defect of charge +1, which isn't counted. There: One C lies on a 4-fold site of B, with 4 As at 2.05 Å."]}, "run_times": ["search of many r²SCAN relaxations, four at a time, in the small cell, 11 runs (64 atoms): 571 to 1,318 s each on 16 vCPUs (AMD EPYC).", "r²SCAN relaxation, in the main cell, 18 runs: 4 to 7 s each on one H100.", "HSE06 band edges, in the primitive cell (2 atoms): 8 s on 32 vCPUs (AMD EPYC).", "r²SCAN band edges, in the primitive cell, 2 runs (2 atoms): 6 to 22 s each on 32 vCPUs (AMD EPYC).", "HSE06 relaxation, in the main cell, 6 runs: 8 to 25 s each on one H100.", "r²SCAN single point, in the main cell on 2×2×2 k-points, 13 runs: 6 to 11 s each on one H100.", "r²SCAN single point, in the main cell, 4 runs: 4 to 5 s each on one H100.", "r²SCAN relaxation, in the large cell, 4 runs: 9 to 20 s each on one H100."]}